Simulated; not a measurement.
{"formula": "BiB3O6", "space_group": "Pca2_1", "property": "lattice thermal conductivity", "of": {"temperature_K": 600}, "method": {"name": "the phonons' Boltzmann equation with three-phonon, four-phonon and isotope scattering, and wave-like tunnelling between branches, on forces from r²SCAN", "program": "The DFT code, phono3py 4.13 and FourPhonon 1.3, with our own scripts for the force constants", "known_error": "In our test of r²SCAN near 300 K on 44 crystals that are bonded in three dimensions, it lay typically 13% above single crystals' measured values and 50% above polycrystals', and one in ten was off by a factor of 2."}, "notes": ["The crystal is taken as perfectly ordered, and any mixing of its elements on one kind of site, as in a solid solution, would usually lower the conductivity, and greatly if their masses differ widely.", "The conductivity is a mean over directions, for the perfect lattice as it is at 0 K, whether or not that survives to this temperature.", "The force constants were fitted to the forces in 70 randomly displaced supercells, with Born charges found by perturbation theory with r²SCAN.", "The strongest bonds set the cubic forces' share, which says little of a loosely held atom.", "The carriers' medians are weighted by the heat that each mode carries, and that of the free path needn't be the product of the other two. These medians follow whichever modes still carry the heat, so more scattering can raise them.", "Branches are counted from the lowest at each wavevector.", "The phonons' mesh has 105 wavevectors, and a listed mode's share of the heat is that of all its equivalent wavevectors together. The modes nearest Γ also stand for the longer waves that the mesh misses, so their shares, and those of the lowest frequencies, depend on the mesh.", "Tunnelling between branches is in the conductivity, and is left out of the shares of the heat and of the medians.", "Wavevectors q are in the reciprocal axes of the conventional cell.", "The vibrations are calculated without spin–orbit coupling, which can shift them with such heavy atoms.", "The remaining notes are on the crystal's structure and ground state.", "With spin–orbit coupling a gap in r²SCAN is usually too narrow, so it needn't be nearer the real one than the gap without."], "structure": {"cell": {"a": 18.464, "b": 4.461, "c": 4.288}, "sites": [["Bi", "4a", 0.1622, 0.1548, 0], ["B", "4a", 0.0016, 0.8245, 0.0808], ["B", "4a", 0.0723, 0.6717, 0.5529], ["B", "4a", 0.2128, 0.634, 0.5298], ["O", "4a", 0.0181, 0.8722, 0.7263], ["O", "4a", 0.0602, 0.3617, 0.628], ["O", "4a", 0.0679, 0.7365, 0.2231], ["O", "4a", 0.1458, 0.7572, 0.6621], ["O", "4a", 0.2116, 0.3093, 0.5374], ["O", "4a", 0.2244, 0.7466, 0.2114]], "relaxed_in": "r²SCAN", "starting_structure": "a calculated one from the Materials Project"}, "values": {"conductivity_W_per_m_K": 3.3, "conductivity_by_axis_W_per_m_K": {"a": 2.7, "b": 2.9, "c": 4.2}, "isotopically_pure_conductivity_W_per_m_K": 3.3, "conductivity_in_100_nm_grains_W_per_m_K": 3.0, "conductivity_by_axis_within_one_100_nm_grain_W_per_m_K": {"a": 2.4, "b": 2.8, "c": 3.9}, "frequency_below_which_heat_is_carried_in_100_nm_grains_cm-1": {"50%": 184, "90%": 663}, "percent_of_heat_by_the_lowest_three_branches_in_100_nm_grains": 20, "lattice_thermal_diffusivity_mm2_per_s": 0.85, "isochoric_heat_capacity_MJ_per_m3_K": 3.83, "heat_carriers": {"median_free_path_nm": 3.0, "median_speed_km_per_s": 2.2, "median_lifetime_ps": 1.2, "percent_of_heat_capacity_that_carries_half_the_heat": 3.9}, "frequency_below_which_heat_is_carried_cm-1": {"50%": 158, "90%": 628}, "percent_of_heat_by_frequency_cm-1": {"0 to 100": 44, "100 to 200": 13, "200 to 300": 15, "300 to 400": 8, "400 to 500": 5, "500 to 600": 4, "600 to 700": 3, "700 to 800": 3, "800 to 900": 1, "over 900": 4}, "percent_of_heat_by_branch": {"1": 11, "2": 11, "3": 3, "4": 3, "5": 2, "6": 6, "7 to 120": 64}, "modes_that_carry_the_most_heat": [{"branch": 2, "at": "q = (1/3, 0, 0)", "equivalent_wavevectors": 2, "frequency_cm-1": 24, "speed_km_per_s": 3.6, "lifetime_ps": 55, "percent_of_heat": 5.6}, {"branch": 1, "at": "q = (1/3, 0, 1/7)", "equivalent_wavevectors": 4, "frequency_cm-1": 43, "speed_km_per_s": 2.8, "lifetime_ps": 14, "percent_of_heat": 3.5}, {"branch": 1, "at": "q = (0, 0, 1/7)", "equivalent_wavevectors": 2, "frequency_cm-1": 40, "speed_km_per_s": 3.2, "lifetime_ps": 14, "percent_of_heat": 2.7}, {"branch": 1, "at": "q = (1/3, 0, 0)", "equivalent_wavevectors": 2, "frequency_cm-1": 22, "speed_km_per_s": 3.4, "lifetime_ps": 26, "percent_of_heat": 2.5}, {"branch": 8, "at": "q = (0, 1/5, 0)", "equivalent_wavevectors": 2, "frequency_cm-1": 88, "speed_km_per_s": 3.5, "lifetime_ps": 6.3, "percent_of_heat": 2.2}, {"branch": 2, "at": "q = (0, 0, 1/7)", "equivalent_wavevectors": 2, "frequency_cm-1": 41, "speed_km_per_s": 2.9, "lifetime_ps": 14, "percent_of_heat": 2.2}, {"branch": 6, "at": "q = (0, 0, 1/7)", "equivalent_wavevectors": 2, "frequency_cm-1": 71, "speed_km_per_s": 3.9, "lifetime_ps": 6.5, "percent_of_heat": 1.9}, {"branch": 6, "at": "q = (1/3, 0, 1/7)", "equivalent_wavevectors": 4, "frequency_cm-1": 70, "speed_km_per_s": 2.7, "lifetime_ps": 6.7, "percent_of_heat": 1.6}], "heat_capacity_weighted_anharmonic_linewidth_percent_of_frequency": 2.4, "cubic_forces_at_classical_thermal_displacements_percent_of_harmonic": 14, "four_phonon_percent_of_heat_carrying_phonons_scattering": 10, "tunnelling_percent_of_conductivity": 32}, "ground_state": {"method": "r²SCAN", "program": "dft", "energy_above_hull_meV_per_atom": 0, "magnetic_order": "none"}, "notes_on_the_results": {"notes": ["The conductivity would be 9% higher without four-phonon scattering, and 1% lower in the relaxation-time approximation.", "Our own correction for the longest sound waves, which phono3py's mesh samples poorly, gives 4% of the conductivity.", "The grains' walls are taken to scatter every phonon. The conductivity in grains includes 1.0 W/(m K) of tunnelling, which was calculated again with the walls' scattering added to the modes' widths. The values by axis within one grain include tunnelling.", "Tunnelling isn't calculated again for the mean values without four-phonon scattering and with one isotope of each element, but is held at 1.0 W/(m K).", "By the fitted force constants, the lowest optical mode at Γ is 47 cm⁻¹, moving the atoms mostly along c, with 92% of its kinetic energy on Bi; and the lowest mode of the waves that double the cell, at q = (1/2, 0, 0), is 31 cm⁻¹, moving the atoms mostly along b, with 73% of its kinetic energy on Bi and 20% on O. Under 40 cm⁻¹ the fit can be off by tens of cm⁻¹, and can hide a weak instability. A mode can be low because its atoms are heavy, so these shares needn't show which atom is held most loosely.", "A separate calculation of its harmonic spectrum, by frozen waves, found no imaginary mode at its own wavevectors.", "The remaining notes are on the crystal's structure and ground state.", "Without spin–orbit coupling, a wide gap in r²SCAN of an oxide of Bi is typically within about 10% of the measured edge of absorption."]}, "run_times": {"this_property": ["Drawing of randomly displaced supercells: 8 s on 4 vCPUs (AMD EPYC).", "r²SCAN single point, 74 runs: from 11 s (120 atoms, 3 k-points) to 46 s (200 atoms, 4 k-points) on 16 vCPUs, summing to 29 min.", "r²SCAN DFPT permittivity and Born charges with their ground state (40 atoms, 30 k-points, further k-points of its own for the field's response): 37 s on 16 vCPUs (AMD EPYC).", "phono3py and FourPhonon, phonon Boltzmann transport with three-phonon scattering and randomly sampled four-phonon processes, after a fit of force constants to given forces (40 atoms, 105 three-phonon q-points): 21 min on 16 vCPUs (AMD EPYC).", "Together these used 14 vCPU-hours."]}}